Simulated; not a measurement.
{"formula": "Sr2NiGe3", "space_group": "Pmm2", "property": "orbital make-up of the electronic states", "method": {"name": "r²SCAN, with Löwdin's projections of the states", "program": "our DFT code", "known_error": "In our tests on 61 crystals, our DFT code and VASP agreed within 0.05 eV on a centre and 1 point on a share nine times in ten, but another choice of orbitals often changes a share by 10 to 60% of itself, and typically moves a centre by 0.1 eV, or by 0.3 for an early metal's d and 0.7 for a metal's p."}, "notes": ["Our DFT code projects the states on free atoms' orbitals, made orthogonal by Löwdin's method, and our own script averages over energy, so counts and shares are approximate.", "A shell's centre is the mean energy of the middle 80% of its filled states, over all its element's atoms, and its marks are the means around their 10% and 90% points. Its count includes its share of the bonds, so a formally empty shell has one too.", "Energies are from the Fermi level, and states are counted down to −12 eV, or −17 for Ge 4s and Ge 4p. A shell may have gaps between its marks, so its centre is a mean and needn't be a level. Weight in a distant band can pull a mark far out, and the centre too.", "Densities of states are of both spins, and are converged to about 5%, except beside narrow peaks and in dips. Those at the Fermi level are averaged over about 0.1 eV, so beside a steep edge they take in its tail.", "The rest of the states lies in shells that aren't named, such as most elements' outer s, or in no orbital, as between the atoms. Most metals' empty p shells aren't projected on, so their neighbours' counts and shares take in part of that weight.", "The empty d shell of Sr is projected on for the shares, and not for the counts.", "The d shell of Sr is wide enough to take in part of the neighbours' states, so its weight at the Fermi level can be too high."], "structure": {"cell": {"a": 4.119, "b": 4.689, "c": 7.334}, "sites": [["Sr", "1a", 0, 0, 0], ["Sr", "1c", 0.5, 0, 0.4897], ["Ni", "1b", 0, 0.5, 0.3219], ["Ge", "1b", 0, 0.5, 0.6367], ["Ge", "1d", 0.5, 0.5, 0.1801], ["Ge", "1d", 0.5, 0.5, 0.8356]], "relaxed_in": "r²SCAN", "starting_structure": "a calculated one from the Alexandria database"}, "values": {"filled_shells": {"Ni 3d": {"electrons_per_atom": 9.0, "centre_eV": -1.65, "lower_mark_eV": -2.8, "upper_mark_eV": -0.8}, "Ge 4s": {"electrons_per_atom": 1.5, "centre_eV": -8.68, "lower_mark_eV": -10.9, "upper_mark_eV": -4.2}, "Ge 4p": {"electrons_per_atom": 3.3, "centre_eV": -2.69, "lower_mark_eV": -6.4, "upper_mark_eV": -0.7}}, "states_at_the_fermi_level_per_eV_per_atom": 0.39, "mean_states_per_eV_per_atom_in_ranges_from_the_fermi_level": {"−1.5 to 0 eV": 0.81, "−0.3 to 0 eV": 0.46, "0 to 0.3 eV": 0.34, "0 to 1.5 eV": 0.39}, "shares_at_the_fermi_level_percent": {"Ge 4p": 39, "Ni 3d": 27, "Sr 4d": 26, "Ge 4s": 2, "the rest": 5}, "states_at_the_fermi_level_per_eV_per_atom_of_its_element": {"Sr 4d": 0.31, "Ni 3d": 0.64, "Ge 4s": 0.019, "Ge 4p": 0.31}}, "ground_state": {"method": "r²SCAN", "program": "our DFT code", "energy_above_hull_meV_per_atom": 22, "magnetic_order": "none"}, "notes_on_the_results": {"notes": ["Within 1.5 eV of the Fermi level the density of states, per eV and atom and averaged over about 0.1 eV, is highest (2.31) at the lower end of that range. Within 1.5 eV of the Fermi level it is lowest (0.32) at +0.30 eV.", "The remaining notes are on the crystal's structure and ground state.", "The crystal lies 22 meV per atom above another structure of this formula, one from Alexandria in space group Fmmm."]}, "run_times": {"this_property": ["Our DFT code, r²SCAN single point with density of states, 2 runs (6 atoms, 360 k-points, 2,016-point k-mesh for the density of states): 46 s each on 16 vCPUs (Intel Xeon).", "Of these, the runs added for the analysis of the shells (methods run: r²SCAN) used 12 vCPU-minutes.", "Of these, the runs added for the analysis of the Fermi level (methods run: r²SCAN) used 12 vCPU-minutes.", "A calculation may also rest on runs that weren't added for it."]}}